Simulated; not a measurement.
{"case": "Se in place of Si at the interface of TiSi(101) on Si(001)", "method": "The results below are calculated by density functional theory, and not measured. Each follows the name of its functional. The learned potential PET-MAD relaxed 251 starting structures. From its lowest and displacements of the best, r²SCAN in our DFT code (PAW, 500 eV, Gaussian smearing of 0.1 eV) relaxed 20 to 0.02 eV/Å on a shifted 3×3 k-mesh, and gave the listed sites' values on 6×6. The slab has a dipole correction. Its two ends are held, at the distance that PET-MAD's relaxation or else the clean cell gave, unless r²SCAN's stress across it was over 0.3 GPa and so reset that. HSE06, also in our DFT code, ran on the whole cell at r²SCAN's structures. Its value is its difference from r²SCAN on 4×4, added to r²SCAN's. Taking that on 3×3 instead moves the energies and shifts that are given by up to 0.02 eV. For 5 of HSE06's sites our DFT code warned that a state with a gap or unpaired electrons might lie lower, which wasn't pursued. Band edges are the bulk crystal's in the same functional, placed in the cell by the potential at its atoms. For the lower density, only each region's lowest site, and any undistorted rival of a distorted one, were relaxed again by r²SCAN in a wider cell, with spin where they had it and values on 3×3. The meshes leave a change of under about 0.03 eV between the densities unresolved. A site has spin only where a moment is given. Nothing has spin–orbit coupling.", "check_against_measurements": "This method failed its check against measurements: r²SCAN missed 14 segregation and partition energies at silicides and germanides by 0.46 eV (root mean square), against 0.28 eV for guessing zero, though nearly all of those rest on one study each and about half weren't at equilibrium. Its shifts at the lowest site missed 22 measured changes in the effective barrier, mostly at unknown densities of dopant, by 0.26 eV, against 0.29 eV for guessing no change, and had the right sign for only 11 of the 15 that were 0.1 eV or more. No measurement tested the segregation energy from the semiconductor's interior, which site is lowest, the barriers themselves, or any value in HSE06 or at the lower density.", "numerical_checks": "In 24 cases at contacts, r²SCAN single points in VASP came within 0.08 eV of our DFT code's for one segregation energy each and any shift, and a finer k-mesh moved those by up to 0.04 eV. A longer search found no lower site for that energy but for a form of Se in Si that only a dense sheet can take. A slab thinner by a fifth moved four dopants' energies at one contact by up to 0.07 eV from the semiconductor's interior and 0.13 eV from the metal's.", "limits": "This is one ordered interface at 0 K, with one dopant atom in each cell. It has no steps, dislocations, vacancies, clusters or second phases, which can dominate a real sample, and nothing tests whether so much of the dopant would dissolve.", "interface": "Calculated figures here are r²SCAN's, unless another method is named. TiSi (FeB type, space group Pnma, with a = 6.51, b = 3.63 and c = 4.99 Å before straining) is laid with its (101) face on Si(001), and its [0 1 0] direction along the semiconductor's [1 −1 0]. The semiconductor has r²SCAN's own lattice, and the contact is strained to fit it, by +6.0% along that direction and −6.1% across it. This orientation was picked because it fits a small cell, and needn't be the one in which a real film grows. The Si ends in a plane of 4 Si, with 2 bonds between those atoms. The next plane has 4 Si and 2 Ti, and the one over it 4 Si and 2 Ti. The bonds from the semiconductor to the contact, up to 1.2 times the sum of the covalent radii, are 8 Si–Ti of 2.70 to 2.83 Å and 2 Si–Si of 2.55 Å. The slab has 30 Å of the semiconductor under 13 Å of the contact. The contact's far face is held on the strained crystal's sites, and is bare. Hydrogen closes every bond of the semiconductor's far face. The learned potential PET-MAD searched over where each crystal ends and how the two lie, with single atoms of Ti and Si added or removed, and r²SCAN relaxed 10 of its lowest structures. The lowest of those was taken. Short anneals with that potential then found no lower arrangement of the same atoms. The search may have missed a lower structure, and kept only abrupt ones, so any mixing or further reaction of the two crystals is left out. The structure wasn't compared with a measured one.", "definitions": "The segregation energy is that of the cell with Se on the lowest site found at the interface, less that with it on the lowest found in one side's interior, both in place of Si. It is negative where the dopant prefers the interface, which reaches from about 3.6 Å under the boundary to 4.0 Å over it. The boundary is the height at which Si, below, meets TiSi. The energies in sites count from that lowest site at the interface. Every cell is neutral and has one dopant, so in an interior too the dopants form a sheet. Its carriers can pass to the other side, 1 to 2 nm away, so that reference isn't a bulk crystal's at a set Fermi level. The shift is the doped cell's barrier for electrons less the clean cell's, from the electrostatic potential at the deep atoms of each side, so that it includes any band bending in the first 1 to 2 nm. The barrier for holes changes by as much the other way. A barrier lies between the Fermi level and a band edge of bulk Si, and is negative where the Fermi level is in that band. Se was also tried in place of Ti or as an interstitial, with DFT only where the potential put that near the lowest. Sites that replace different atoms are compared at the chemical potentials that the crystals Si and TiSi set.", "warnings": ["Some of these results are doubtful; see the notes after them."], "dopant_density_in_1e14_per_cm2": 1.69, "segregation_energy_eV": {"from the interior of Si": {"r2SCAN": -1.45, "HSE06": -1.59}, "from the interior of TiSi": {"r2SCAN": -0.61, "HSE06": -0.7}}, "electron_barrier_shift_eV": {"r2SCAN": -0.01, "HSE06": -0.01}, "lowest_site_at_the_interface": {"relaxed_in": "r2SCAN", "place": "the first atomic layer of TiSi", "sort": "in place of Si", "height_over_the_boundary_A": 0.2, "neighbours": "4 Si at 2.63 to 3.09 Å and 4 Ti at 2.64 to 3.16 Å", "replaces_atom": 106}, "partition_energy_eV": {"inside TiSi less inside Si": {"r2SCAN": -0.84, "HSE06": -0.89}}, "barriers_eV": {"r2SCAN": {"clean": {"for electrons": 0.44, "for holes": 0.34}, "doped": {"for electrons": 0.43, "for holes": 0.35}}, "HSE06": {"clean": {"for electrons": 0.6, "for holes": 0.56}, "doped": {"for electrons": 0.59, "for holes": 0.57}}}, "at_a_lower_density_in_r2SCAN": {"dopant_density_in_1e14_per_cm2": 0.84, "segregation_energy_eV": {"from the interior of Si": -1.57, "from the interior of TiSi": -0.61}, "electron_barrier_shift_eV": -0.04, "neighbours_at_the_interface": "4 Ti at 2.63 to 2.99 Å and 3 Si at 2.72 to 2.80 Å"}, "sites": [{"relaxed_in": "r2SCAN", "place": "the interior of Si", "sort": "in place of Si", "height_over_the_boundary_A": -15.6, "neighbours": "4 Si at 2.55 to 2.57 Å", "replaces_atom": 44, "counts_as_the_interface": false, "energy_eV": {"r2SCAN": 1.45, "HSE06": 1.59}, "raises_the_upper_ends_levels_against_the_lowers_by_eV": {"r2SCAN": 0.5}}, {"relaxed_in": "r2SCAN", "place": "the seventh atomic layer of Si", "sort": "in place of Si", "height_over_the_boundary_A": -8.8, "neighbours": "4 Si at 2.51 to 2.61 Å", "replaces_atom": 58, "counts_as_the_interface": false, "energy_eV": {"r2SCAN": 1.4}, "raises_the_upper_ends_levels_against_the_lowers_by_eV": {"r2SCAN": 0.46}}, {"relaxed_in": "r2SCAN", "place": "the third atomic layer of Si", "sort": "in place of Si", "height_over_the_boundary_A": -3.5, "neighbours": "3 Si at 2.41 to 2.52 Å", "replaces_atom": 86, "largest_move_of_another_atom_A": 1.2, "counts_as_the_interface": true, "energy_eV": {"r2SCAN": 0.72, "HSE06": 0.75}, "electron_barrier_shift_eV": {"r2SCAN": -0.45, "HSE06": -0.57}}, {"relaxed_in": "r2SCAN", "place": "the second atomic layer of Si", "sort": "in place of Si", "height_over_the_boundary_A": -2.1, "neighbours": "4 Si at 2.40 to 2.77 Å", "replaces_atom": 81, "counts_as_the_interface": true, "energy_eV": {"r2SCAN": 0.09, "HSE06": 0.13}, "electron_barrier_shift_eV": {"r2SCAN": -0.43, "HSE06": -0.56}}, {"relaxed_in": "r2SCAN", "place": "the first atomic layer of Si", "sort": "in place of Si", "height_over_the_boundary_A": -1.2, "neighbours": "2 Si at 2.47 Å and 2 Ti at 2.76 Å", "replaces_atom": 82, "moved_off_that_site_A": 0.4, "counts_as_the_interface": true, "energy_eV": {"r2SCAN": 0.34}, "electron_barrier_shift_eV": {"r2SCAN": -0.11}}, {"relaxed_in": "r2SCAN", "place": "the first atomic layer of TiSi", "sort": "in place of Si", "height_over_the_boundary_A": 0.2, "neighbours": "4 Si at 2.63 to 3.09 Å and 4 Ti at 2.64 to 3.16 Å", "replaces_atom": 106, "counts_as_the_interface": true, "energy_eV": {"r2SCAN": 0.0, "HSE06": 0.0}, "electron_barrier_shift_eV": {"r2SCAN": -0.01, "HSE06": -0.01}}, {"relaxed_in": "r2SCAN", "place": "the first atomic layer of TiSi", "sort": "in place of Si", "height_over_the_boundary_A": 1.1, "neighbours": "4 Ti at 2.55 to 2.61 Å and 2 Si at 2.62 Å", "replaces_atom": 107, "counts_as_the_interface": true, "energy_eV": {"r2SCAN": 0.19}, "electron_barrier_shift_eV": {"r2SCAN": -0.15}}, {"relaxed_in": "r2SCAN", "place": "the second atomic layer of TiSi", "sort": "in place of Si", "height_over_the_boundary_A": 2.2, "neighbours": "6 Ti at 2.54 to 2.61 Å", "replaces_atom": 104, "counts_as_the_interface": true, "energy_eV": {"r2SCAN": 0.2}, "electron_barrier_shift_eV": {"r2SCAN": -0.03}}, {"relaxed_in": "r2SCAN", "place": "the interior of TiSi", "sort": "in place of Si", "height_over_the_boundary_A": 8.5, "neighbours": "7 Ti at 2.53 to 2.81 Å and 2 Si at 2.66 Å", "replaces_atom": 132, "counts_as_the_interface": false, "energy_eV": {"r2SCAN": 0.61, "HSE06": 0.7}}, {"relaxed_in": "r2SCAN", "place": "the interior of TiSi", "sort": "in place of Si", "height_over_the_boundary_A": 8.8, "neighbours": "7 Ti at 2.49 to 2.67 Å and 2 Si at 2.63 Å", "replaces_atom": 133, "counts_as_the_interface": false, "energy_eV": {"r2SCAN": 0.65}}], "change_in_an_electrons_potential_energy": {"about": "In r²SCAN, with the dopant on that lowest site: the median over the other atoms in slices of 4 Å, against the deep atoms of Si.", "height_over_the_boundary_A": [-30, -27, -22, -18, -14, -10, -6, -2, 2, 6, 10, 13], "eV": [0.0, 0.0, 0.0, 0.0, 0.0, 0.0, 0.0, 0.0, -0.01, 0.01, 0.01, 0.02]}, "structures": {"about": "Cartesian positions in Å, both relaxed in r²SCAN. The doped one has the lowest site at the interface, and began from PET-MAD's relaxed structure. Atoms count from 1.", "cell": [[7.6993, 0.0, 0.0], [0.0, 7.6993, 0.0], [0.0, 0.0, 58.937]], "boundary_z": 38.38, "held_atoms": [1, 2, 9, 10, 17, 18, 25, 26, 33, 34, 35, 36, 37, 38, 39, 40, 143, 144, 146, 147, 148, 149, 154, 155, 157, 158, 159, 160], "clean": ["Si 3.558 3.859 7.873", "Si 3.905 5.785 9.158", "Si 5.826 1.935 10.518", "Si 5.789 3.859 11.877", "Si 0.015 0.010 13.238", "Si 0.017 1.935 14.599", "Si 1.942 5.784 15.960", "Si 1.942 0.009 17.321", "Si 3.558 0.010 7.871", "Si 3.905 1.934 9.159", "Si 5.826 5.784 10.518", "Si 5.789 0.010 11.878", "Si 0.015 3.859 13.238", "Si 0.017 5.784 14.599", "Si 1.942 1.934 15.960", "Si 1.942 3.859 17.322", "Si 7.407 3.860 7.876", "Si 0.057 5.785 9.161", "Si 1.977 1.935 10.519", "Si 1.940 3.860 11.879", "Si 3.865 0.010 13.239", "Si 3.867 1.935 14.600", "Si 5.792 5.784 15.960", "Si 5.792 0.009 17.321", "Si 7.407 0.011 7.877", "Si 0.057 1.935 9.160", "Si 1.977 5.784 10.519", "Si 1.940 0.010 11.879", "Si 3.865 3.859 13.239", "Si 3.867 5.784 14.600", "Si 5.792 1.934 15.960", "Si 5.792 3.859 17.322", "H 2.086 3.859 7.664", "H 4.129 3.859 6.501", "H 2.086 0.010 7.659", "H 4.132 0.010 6.502", "H 0.270 3.860 6.501", "H 5.933 3.861 7.679", "H 5.932 0.012 7.684", "H 0.266 0.010 6.500", "Si 3.867 3.859 18.683", "Si 3.867 5.784 20.044", "Si 5.792 1.933 21.404", "Si 5.792 3.858 22.764", "Si 0.018 0.009 24.129", "Si 0.018 1.936 25.489", "Si 1.943 5.779 26.847", "Si 1.943 0.006 28.202", "Si 3.868 3.860 29.581", "Si 3.867 0.009 18.682", "Si 3.867 1.933 20.043", "Si 5.792 5.784 21.405", "Si 5.792 0.009 22.767", "Si 0.018 3.857 24.124", "Si 0.018 5.780 25.487", "Si 1.943 1.936 26.850", "Si 1.943 3.859 28.217", "Si 3.868 0.005 29.560", "Si 0.018 3.859 18.683", "Si 0.018 5.784 20.044", "Si 1.942 1.933 21.404", "Si 1.942 3.858 22.764", "Si 3.867 0.009 24.129", "Si 3.867 1.936 25.489", "Si 5.792 5.779 26.847", "Si 5.792 0.006 28.202", "Si 0.018 3.860 29.581", "Si 0.018 0.009 18.682", "Si 0.018 1.933 20.043", "Si 1.942 5.784 21.405", "Si 1.942 0.009 22.767", "Si 3.867 3.857 24.124", "Si 3.867 5.780 25.487", "Si 5.792 1.936 26.850", "Si 5.792 3.859 28.217", "Si 0.018 0.005 29.560", "Si 3.868 5.793 30.936", "Si 5.792 1.918 32.286", "Si 5.792 3.852 33.621", "Si 0.018 0.026 35.060", "Si 0.018 1.956 36.416", "Si 1.943 4.908 37.554", "Si 3.868 1.921 30.927", "Si 5.792 5.797 32.298", "Si 5.792 0.013 33.684", "Si 0.018 3.820 34.972", "Si 0.018 5.747 36.340", "Si 1.943 2.476 37.736", "Si 0.018 5.793 30.936", "Si 1.943 1.918 32.286", "Si 1.943 3.851 33.621", "Si 3.868 0.026 35.060", "Si 3.868 1.956 36.416", "Si 5.793 4.908 37.555", "Si 0.018 1.921 30.927", "Si 1.943 5.797 32.299", "Si 1.943 0.013 33.684", "Si 3.868 3.820 34.972", "Si 3.868 5.747 36.341", "Si 5.792 2.475 37.736", "Ti 0.018 6.099 39.031", "Ti 1.943 6.933 41.613", "Ti 1.943 2.291 40.561", "Si 0.018 0.567 40.462", "Si 1.943 4.845 40.227", "Si 1.943 0.226 38.945", "Si 0.018 3.559 39.370", "Ti 0.018 1.436 42.909", "Ti 1.943 5.262 44.535", "Ti 0.018 4.492 41.888", "Si 0.018 3.557 44.438", "Si 1.943 0.146 44.112", "Si 1.943 3.149 42.990", "Si 0.018 6.550 43.343", "Ti 3.868 6.099 39.031", "Ti 5.792 6.933 41.613", "Ti 5.793 2.291 40.560", "Si 3.868 0.567 40.462", "Si 5.793 4.845 40.227", "Si 5.792 0.225 38.945", "Si 3.868 3.559 39.371", "Ti 3.868 1.436 42.909", "Ti 5.793 5.262 44.535", "Ti 3.867 4.492 41.888", "Si 3.868 3.557 44.438", "Si 5.793 0.146 44.111", "Si 5.793 3.149 42.990", "Si 3.868 6.550 43.343", "Ti 1.943 2.208 45.552", "Ti 0.018 4.408 46.861", "Ti 0.018 7.451 45.845", "Si 1.943 6.110 46.969", "Si 0.018 1.820 47.286", "Ti 5.792 2.208 45.552", "Ti 3.868 4.408 46.861", "Ti 3.868 7.451 45.845", "Si 5.793 6.110 46.969", "Si 3.868 1.820 47.286", "Ti 1.943 5.149 49.510", "Ti 1.943 0.538 48.501", "Si 0.018 6.525 48.433", "Si 1.943 3.115 48.041", "Ti 0.018 7.388 50.852", "Ti 1.943 3.520 52.437", "Ti 0.018 2.761 49.760", "Si 0.018 1.816 52.369", "Si 1.943 6.098 52.033", "Si 1.943 1.393 50.919", "Si 0.018 4.810 51.255", "Ti 5.793 5.149 49.510", "Ti 5.793 0.538 48.501", "Si 3.868 6.525 48.433", "Si 5.793 3.115 48.040", "Ti 3.868 7.388 50.852", "Ti 5.793 3.520 52.437", "Ti 3.868 2.761 49.760", "Si 3.868 1.816 52.369", "Si 5.793 6.098 52.033", "Si 5.793 1.393 50.919", "Si 3.868 4.810 51.255"], "doped": ["Si 3.558 3.859 7.816", "Si 3.905 5.785 9.101", "Si 5.826 1.943 10.463", "Si 5.789 3.870 11.823", "Si 0.015 0.026 13.185", "Si 0.017 1.954 14.546", "Si 1.942 5.809 15.909", "Si 1.942 0.037 17.270", "Si 3.558 0.010 7.814", "Si 3.905 1.934 9.102", "Si 5.826 5.793 10.462", "Si 5.789 0.020 11.823", "Si 0.015 3.876 13.184", "Si 0.017 5.803 14.547", "Si 1.942 1.960 15.909", "Si 1.942 3.887 17.271", "Si 7.407 3.860 7.819", "Si 0.057 5.785 9.104", "Si 1.977 1.943 10.464", "Si 1.940 3.870 11.824", "Si 3.865 0.027 13.186", "Si 3.867 1.954 14.547", "Si 5.792 5.809 15.909", "Si 5.791 0.037 17.270", "Si 7.407 0.011 7.820", "Si 0.057 1.935 9.104", "Si 1.977 5.793 10.463", "Si 1.940 0.020 11.824", "Si 3.865 3.876 13.185", "Si 3.867 5.803 14.547", "Si 5.792 1.960 15.909", "Si 5.791 3.887 17.271", "H 2.086 3.859 7.607", "H 4.129 3.859 6.444", "H 2.086 0.010 7.602", "H 4.132 0.010 6.445", "H 0.270 3.860 6.444", "H 5.933 3.861 7.622", "H 5.932 0.012 7.628", "H 0.266 0.010 6.443", "Si 3.866 3.893 18.634", "Si 3.866 5.820 19.995", "Si 5.791 1.975 21.357", "Si 5.791 3.903 22.717", "Si 0.017 0.060 24.084", "Si 0.016 1.990 25.444", "Si 1.942 5.839 26.804", "Si 1.941 0.070 28.157", "Si 3.865 3.928 29.542", "Si 3.866 0.043 18.632", "Si 3.866 1.969 19.995", "Si 5.791 5.827 21.357", "Si 5.791 0.054 22.721", "Si 0.017 3.909 24.078", "Si 0.016 5.833 25.443", "Si 1.942 1.998 26.806", "Si 1.941 3.922 28.176", "Si 3.865 0.075 29.516", "Si 0.017 3.893 18.634", "Si 0.017 5.820 19.995", "Si 1.942 1.975 21.357", "Si 1.942 3.903 22.717", "Si 3.867 0.060 24.084", "Si 3.867 1.990 25.444", "Si 5.791 5.838 26.805", "Si 5.791 0.068 28.159", "Si 0.018 3.928 29.542", "Si 0.017 0.043 18.632", "Si 0.017 1.969 19.995", "Si 1.942 5.827 21.358", "Si 1.942 0.054 22.722", "Si 3.867 3.909 24.078", "Si 3.867 5.833 25.443", "Si 5.791 1.997 26.807", "Si 5.791 3.921 28.177", "Si 0.018 0.075 29.516", "Si 3.865 5.867 30.895", "Si 5.791 1.994 32.245", "Si 5.791 3.937 33.570", "Si 0.014 0.113 35.033", "Si 0.010 2.057 36.371", "Si 1.942 5.022 37.472", "Si 3.865 1.990 30.887", "Si 5.791 5.883 32.255", "Si 5.791 0.097 33.651", "Si 0.012 3.911 34.925", "Si -0.003 5.831 36.306", "Si 1.941 2.676 37.637", "Si 0.018 5.867 30.895", "Si 1.941 1.988 32.250", "Si 1.941 3.928 33.579", "Si 3.869 0.113 35.033", "Si 3.873 2.057 36.372", "Si 5.791 4.977 37.546", "Si 0.018 1.990 30.887", "Si 1.942 5.874 32.261", "Si 1.941 0.088 33.656", "Si 3.871 3.911 34.925", "Si 3.886 5.831 36.306", "Si 5.791 2.534 37.725", "Ti 0.050 6.128 39.036", "Ti 1.942 6.918 41.566", "Ti 1.941 2.223 40.451", "Si -0.059 0.549 40.556", "Si 1.942 4.812 40.231", "Se 1.942 0.215 38.563", "Si 0.022 3.569 39.332", "Ti -0.002 1.422 42.942", "Ti 1.942 5.242 44.532", "Ti 0.016 4.471 41.883", "Si 0.021 3.547 44.436", "Si 1.942 0.129 44.096", "Si 1.942 3.113 42.947", "Si 0.029 6.531 43.348", "Ti 3.833 6.128 39.036", "Ti 5.791 6.898 41.672", "Ti 5.791 2.310 40.540", "Si 3.943 0.550 40.555", "Si 5.791 4.877 40.208", "Si 5.791 0.242 38.970", "Si 3.861 3.569 39.332", "Ti 3.885 1.422 42.941", "Ti 5.792 5.248 44.541", "Ti 3.868 4.472 41.883", "Si 3.863 3.548 44.436", "Si 5.792 0.120 44.135", "Si 5.792 3.145 42.986", "Si 3.855 6.531 43.349", "Ti 1.942 2.196 45.542", "Ti 0.014 4.401 46.859", "Ti 0.031 7.440 45.847", "Si 1.942 6.096 46.969", "Si 0.019 1.813 47.285", "Ti 5.792 2.203 45.548", "Ti 3.870 4.401 46.859", "Ti 3.854 7.440 45.847", "Si 5.792 6.107 46.967", "Si 3.866 1.813 47.285", "Ti 1.943 5.143 49.512", "Ti 1.942 0.530 48.501", "Si 0.018 6.519 48.434", "Si 1.942 3.110 48.036", "Ti 0.018 7.388 50.852", "Ti 1.943 3.520 52.437", "Ti 0.019 2.757 49.758", "Si 0.018 1.816 52.369", "Si 1.943 6.098 52.034", "Si 1.943 1.393 50.920", "Si 0.018 4.810 51.255", "Ti 5.792 5.144 49.510", "Ti 5.792 0.532 48.501", "Si 3.867 6.519 48.434", "Si 5.792 3.109 48.038", "Ti 3.868 7.388 50.852", "Ti 5.793 3.520 52.437", "Ti 3.866 2.757 49.758", "Si 3.868 1.816 52.369", "Si 5.793 6.098 52.034", "Si 5.793 1.393 50.920", "Si 3.868 4.810 51.255"]}, "notes_on_the_results": {"warnings": ["In r²SCAN a site in the second atomic layer of Si is only 0.09 eV over the interface's lowest and gives a shift of −0.43 eV, so the shift hangs on which is taken.", "On some of the other sites r²SCAN's Fermi level reaches a band edge, which limits their shifts.", "A form of the main sites' sort that r²SCAN puts up to 0.2 eV lower was set aside, in which an atom beside Se bonds to one beside its copy in the next cell. Where such forms were tried in a wider cell of bulk-like Si, they didn't survive."]}, "run_times": ["r²SCAN relaxation in our DFT code, 27 runs (160 to 320 atoms): 206 to 939 s each on 16 vCPUs (AMD EPYC, Intel Xeon).", "search of the dopant's sites with the learned potential PET-MAD (160 atoms): 716 s on 16 vCPUs (AMD EPYC).", "r²SCAN single point in our DFT code, 30 runs (160 to 320 atoms): 124 to 966 s each on 16 vCPUs (AMD EPYC).", "HSE06 single point in our DFT code, 12 runs (160 atoms): 272 to 639 s each on 32 vCPUs (AMD EPYC).", "r²SCAN band edges of a bulk crystal in our DFT code, 2 runs (2 atoms): 5 s each on 16 vCPUs (AMD EPYC).", "HSE06 band edges of a bulk crystal in our DFT code (2 atoms): 7 s on 16 vCPUs (AMD EPYC)."]}